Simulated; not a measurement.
{"formula": "Cu3(TeO3)2Br2", "space_group": "C2/m", "property": "phonon spectrum", "method": {"name": "harmonic phonons by finite displacements in r²SCAN+rVV10", "program": "The DFT code for the forces and phonopy 4.13 for the interpolation, with our own scripts for the force constants and sums", "known_error": "In our tests of r²SCAN on magnetic insulators, mostly with a U, the highest optical frequency at Γ, without any longitudinal shift, was typically 1% from the measured one and at worst 35% (17 crystals), and the entropy, which lacks the spins' part, up to 22% too low (4)."}, "notes": ["The force constants are from frozen waves at 6 distinct wavevectors, on a superlattice that is at least 11 Å across.", "The LO–TO splitting is from Born charges and ε∞ found by perturbation theory with PBEsol+U, on the crystal as relaxed in PBEsol+U, with a U of 7 eV on Cu, so the longitudinal modes and the highest frequency are less sure than the rest.", "The sums over the modes are given whether or not the crystal survives to each temperature, and leave out anharmonicity, thermal expansion and the spins' part.", "An instability between the calculated wavevectors could be missed, as could a weak one to a uniform strain.", "The Debye temperature is that of a Debye spectrum with the same mean frequency, and can lie far from the usual one, which rests on the sound waves.", "Wavevectors q are in the reciprocal axes of the conventional cell.", "The values leave out spin–orbit coupling.", "The remaining notes are on the crystal's structure and ground state.", "r²SCAN binds monovalent Cu in oxides too weakly against divalent Cu and the metal, by about 0.1 eV for each Cu atom in our test against measurement. So it makes Cu₂O unstable against CuO and Cu, though the real one is stable. r²SCAN binds monovalent Cu in halides too weakly against divalent Cu and the metal, by 0.3 to 0.5 eV for each Cu atom in our tests against measurement. So it makes the real CuCl, CuBr and CuI unstable, and halides with less Cu too stable.", "Without a U, the gap in r²SCAN+rVV10 of a compound with moments on an open d shell can be several times too narrow.", "r²SCAN+rVV10 can choose the wrong magnetic order, or give one to a crystal that really has none."], "caution": "Some of these results are doubtful; see the notes after them.", "values": {"has_imaginary_modes": null, "highest_frequency_cm-1": 805, "optical_frequencies_at_gamma_cm-1": [49, 61, 68, 68, 71, 73, 99, 102, 106, 129, 134, 142, 154, 165, 167, 192, 197, 240, 242, 249, 263, 301, 308, 317, 380, 389, 476, 536, 561, 568, 639, 656, 712, 721, 772, 801], "frequencies_at_zone_boundary_cm-1": {"q = (0, 0, 1/2)": [6, 26, 41, 47, 61, 68, 71, 72, 75, 98, 99, 103, 130, 131, 142, 155, 167, 170, 192, 201, 240, 242, 248, 262, 301, 308, 317, 390, 395, 476, 536, 568, 573, 639, 656, 718, 721, 777, 801], "q = (1, 0, 1/2)": [33, 35, 48, 63, 65, 66, 69, 70, 99, 102, 108, 126, 134, 136, 140, 168, 173, 185, 189, 219, 237, 249, 259, 262, 265, 318, 319, 362, 390, 479, 535, 564, 582, 642, 657, 722, 763, 771, 801], "q = (1, 0, 0)": [34, 54, 56, 57, 59, 65, 69, 70, 96, 101, 105, 124, 134, 136, 140, 168, 173, 185, 191, 218, 237, 252, 259, 262, 266, 318, 319, 361, 386, 479, 535, 569, 580, 642, 657, 720, 765, 769, 800], "q = (1/2, 1/2, 1/2)": [41, 52, 59, 65, 69, 75, 77, 82, 86, 97, 124, 128, 128, 138, 145, 176, 179, 190, 193, 219, 230, 233, 248, 251, 287, 290, 338, 373, 383, 473, 534, 558, 573, 667, 672, 713, 761, 774, 795], "q = (1/2, 1/2, 0)": [43, 56, 60, 62, 69, 76, 78, 80, 86, 96, 126, 127, 132, 139, 142, 174, 177, 191, 194, 219, 230, 235, 249, 252, 288, 292, 337, 373, 380, 472, 534, 558, 573, 666, 672, 715, 763, 777, 792]}, "dispersion_cm-1": {"(ζ, 0, 0)": {"ζ = 0": [0, 0, 0, 56, 61, 68, 69, 71, 73, 99, 103, 106, 129, 133, 142, 165, 167, 170, 192, 199, 240, 249, 256, 263, 301, 308, 317, 381, 389, 476, 536, 568, 588, 639, 656, 721, 757, 777, 801], "ζ = 1/2*": [21, 34, 46, 60, 61, 68, 69, 73, 82, 99, 103, 128, 132, 133, 141, 154, 166, 181, 182, 230, 235, 240, 260, 261, 284, 316, 316, 372, 387, 478, 536, 568, 585, 640, 656, 720, 763, 770, 802], "ζ = 1": [34, 54, 56, 57, 59, 65, 69, 70, 96, 101, 105, 124, 134, 136, 140, 168, 173, 185, 191, 218, 237, 252, 259, 262, 266, 318, 319, 361, 386, 479, 535, 569, 580, 642, 657, 720, 765, 769, 800]}, "(0, ζ, 0)": {"ζ = 0": [0, 0, 0, 49, 68, 69, 71, 73, 92, 99, 102, 106, 129, 133, 143, 154, 165, 170, 192, 197, 240, 242, 249, 273, 304, 308, 317, 380, 389, 476, 542, 561, 568, 639, 704, 712, 721, 772, 801], "ζ = 1/2*": [35, 53, 59, 61, 70, 70, 80, 81, 96, 103, 126, 127, 131, 135, 139, 182, 189, 195, 201, 202, 219, 226, 250, 257, 288, 295, 339, 374, 377, 472, 535, 556, 573, 665, 672, 716, 761, 776, 793], "ζ = 1": [34, 54, 56, 57, 59, 65, 69, 70, 96, 101, 105, 124, 134, 136, 140, 168, 173, 185, 191, 218, 237, 252, 259, 262, 266, 318, 319, 361, 386, 479, 535, 569, 580, 642, 657, 720, 765, 769, 800]}, "(0, 0, ζ)": {"ζ = 0": [0, 0, 0, 53, 61, 68, 69, 71, 73, 99, 102, 106, 133, 137, 142, 154, 165, 167, 192, 201, 240, 242, 249, 263, 301, 308, 317, 389, 396, 476, 536, 568, 571, 639, 656, 720, 721, 777, 801], "ζ = 1/4*": [4, 17, 28, 50, 61, 68, 70, 71, 74, 99, 101, 104, 132, 134, 142, 154, 167, 168, 192, 201, 240, 242, 249, 263, 301, 308, 317, 389, 395, 476, 536, 568, 572, 639, 656, 719, 721, 777, 801], "ζ = 1/2": [6, 26, 41, 47, 61, 68, 71, 72, 75, 98, 99, 103, 130, 131, 142, 155, 167, 170, 192, 201, 240, 242, 248, 262, 301, 308, 317, 390, 395, 476, 536, 568, 573, 639, 656, 718, 721, 777, 801]}}, "density_of_states": {"bin_width_cm-1": 50, "percent_of_modes": [6, 19, 13, 11, 9, 7, 4, 5, 0, 3, 3, 5, 1, 4, 3, 6, 1]}, "mean_frequency_cm-1": 293, "mean_frequency_by_element_cm-1": {"Cu": 197, "Te": 176, "Br": 87, "O": 448}, "debye_temperature_of_the_mean_frequency_K": 561, "widest_gap_cm-1": 76, "branch_groups": [{"branches": 27, "range_cm-1": [0, 340], "kinetic_energy_percent": {"Cu": 31, "O": 26, "Br": 22, "Te": 20}}, {"branches": 2, "range_cm-1": [361, 396], "kinetic_energy_percent": {"O": 88}}, {"branches": 1, "range_cm-1": [472, 479], "kinetic_energy_percent": {"O": 91}}, {"branches": 1, "range_cm-1": [534, 542], "kinetic_energy_percent": {"O": 86, "Cu": 13}}, {"branches": 2, "range_cm-1": [556, 606], "kinetic_energy_percent": {"O": 88}}, {"branches": 2, "range_cm-1": [639, 704], "kinetic_energy_percent": {"O": 93}}, {"branches": 3, "range_cm-1": [711, 783], "kinetic_energy_percent": {"O": 93}}, {"branches": 1, "range_cm-1": [791, 805], "kinetic_energy_percent": {"O": 93}}], "zero_point_energy_meV_per_atom": 54.4, "vibrational_free_energy_meV_per_atom": {"50 K": 54, "100 K": 50, "200 K": 34, "298 K": 9, "600 K": -105, "1000 K": -313}, "vibrational_entropy_J_per_K_mol_atoms": {"50 K": 4.1, "100 K": 10.4, "200 K": 20.5, "298 K": 28.1, "600 K": 43.5, "1000 K": 55.8}, "isochoric_heat_capacity_J_per_K_mol_atoms": {"50 K": 6.4, "100 K": 11.8, "200 K": 17.4, "298 K": 20.3, "600 K": 23.4, "1000 K": 24.4}, "isochoric_specific_heat_at_298_K_J_per_g_K": 0.376, "mean_on_site_force_constant_N_per_m": {"Cu": 201, "Te": 439, "Br": 47, "O": 240}, "rms_displacement_along_one_axis_at_298_K_Å": null, "rms_displacement_along_one_axis_at_0_K_Å": null, "rms_displacement_by_axis_at_298_K_Å": null}, "structure": {"cell": {"a": 9.304, "b": 6.239, "c": 8.133, "beta": 107.83}, "sites": [["Cu", "2a", 0, 0, 0], ["Cu", "4i", 0.4119, 0, 0.1358], ["Te", "4i", 0.1621, 0, 0.7361], ["Br", "4i", 0.2899, 0, 0.3623], ["O", "4i", 0.3611, 0, 0.8715], ["O", "8j", 0.0836, 0.1961, 0.869]], "relaxed_in": "r²SCAN+rVV10", "starting_structure": "a measured one from the Crystallography Open Database"}, "ground_state": {"method": "r²SCAN+rVV10", "program": "dft", "energy_above_hull_meV_per_atom": 6, "magnetic_order": "antiferromagnetic"}, "notes_on_the_results": {"notes": ["No mode is imaginary at the wavevectors that were calculated. Between them the interpolation dips to 6i cm⁻¹ in a few modes, which is probably its own error.", "The mode of 6 cm⁻¹ at q = (0, 0, 1/2) is within the calculation's noise of zero, and so might be imaginary.", "The optical frequencies at Γ are without the shift of the longitudinal modes, which takes none above the highest.", "The zone's boundary is listed only where a wave doubles the cell. The softest mode there has 42% of its kinetic energy on Te, 27% on Cu, 16% on Br and 14% on O, and moves the atoms mostly along b.", "The displacements are unsettled and may be far off, and the sums at 50 to 200 K are less sure than the rest, since they rest on the longest waves, which the interpolation makes too soft.", "The forces are those of its calculated antiferromagnetic order at 0 K.", "The dispersion's lines are in the reciprocal axes of the conventional cell, and run from Γ up to the wave that doubles the primitive cell. A point with * is interpolated, which is least sure for the lowest branches, and can make a real mode imaginary. At ζ = 0 the longitudinal modes have their shift for that direction. Here the interpolation may well make the lowest modes too soft."]}, "run_times": {"this_property": ["r²SCAN+rVV10 single point, 108 runs (spin-polarised): from 18 s (26 atoms, 64 k-points) to 80 s (52 atoms, 32 k-points) on 16 vCPUs, summing to 92 min.", "PBEsol+U single point, 2 runs (26 atoms, 24 k-points, spin-polarised): 18 to 19 s each on 4 vCPUs (AMD EPYC).", "PBEsol+U search for the lowest filling of the orbitals (26 atoms, 9 k-points, spin-polarised, light settings): 34 s on 4 vCPUs (AMD EPYC).", "PBEsol+U relaxation, 3 runs (26 atoms, spin-polarised): from 13 s (24 k-points, 2 steps) to 29 s (24 k-points, 11 steps) on 16 vCPUs (AMD EPYC), summing to 70 s.", "PBEsol+U single point with band energies, 2 runs (26 atoms, 80 k-points, spin-polarised): 31 s (bands at 31 k-points) and 42 s (bands at 73 k-points) on 16 vCPUs (AMD EPYC).", "PBEsol+U DFPT permittivity and Born charges with their ground state (26 atoms, 48 k-points, further k-points of its own for the field's response, spin-polarised): 1.7 min on 16 vCPUs (AMD EPYC).", "phonopy, phonon spectrum and thermal properties from given force constants (13 atoms): 7 s on 4 vCPUs (Intel Xeon).", "phonopy, phonon density of states from given force constants (13 atoms): 3 s on 4 vCPUs (Intel Xeon).", "phonopy, phonon dispersion from given force constants (13 atoms): 2 s on 4 vCPUs (Intel Xeon).", "Together these used 26 vCPU-hours."]}}